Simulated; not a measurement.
{"formula": "BaSe", "space_group": "Fm-3m", "property": "barrier to an ion's migration", "of": {"ion": "Se", "charge": -2, "mechanism": "vacancy", "path": "the easiest"}, "method": {"name": "r²SCAN+rVV10 in a supercell, on paths from nudged elastic bands in the learned potential PET-MAD", "program": "The DFT code, with UPET 0.3.1 and ASE 3.30 for the paths", "known_error": "For doubly charged ions in crystals without moments we have compared only four barriers with measurements, which plain r²SCAN missed by 0.1 to 0.3 eV, three of them too low."}, "notes": ["The barrier is the least energy, above the lowest form of one isolated vacancy, at which the hops that were found join into an endless path. The energy to make the vacancy, its binding to other defects, and zero-point motion are left out.", "The potential's own figures, the neighbours at the saddle and the size corrections come from structures that the learned potential PET-MAD relaxed and DFT didn't. The potential was trained on r²SCAN, and has no notion of charge.", "Each energy has its own size correction, for the strain between the defect and its periodic copies, which the potential finds in a cell of 324 atoms. By a sum over point charges, the charge's interaction with its copies makes the barrier too high by about 0.7 eV divided by the static permittivity, which wasn't calculated.", "The search follows a limited number of forms and hops, and can miss a lower path.", "Fixed settings of the search for hops, unless a run says otherwise: BFGS relaxes the defect's forms to 0.015 eV/Å or for 150 steps, whichever comes first. Each hop is first relaxed halfway along, in up to 5 of the roomiest ways past the atoms in between. Only hops that may bear on a barrier, and a few more, get a band, by one of those ways. Another way gets one only if its middle lies below that band's top, so a lower way can be missed. A band starts with 5 to 9 images between its ends, and has springs of 1 eV/Å² and the improved tangent. FIRE moves it to 0.3 eV/Å or for 25 steps, and then, with its top image climbing and looser limits for the others, to 0.04 eV/Å or for 80 steps. A band that passes a resting place is split there. A top image that hasn't settled is then moved on its own, by BFGS. A hop is given up if its ends relax to other places, if over 0.12 eV/Å is left on its top image, or if an atom jumps over 2.2 Å between images. In a larger cell BFGS relaxes each form and saddle to 0.01 eV/Å or for 110 steps, with a saddle kept from moving along its unstable mode, or along its band if none is found. It counts as lost there if its fastest atom's distance to one of its 4 nearest neighbours changes by over 0.3 Å. Any band still running 120 minutes into the search is stopped, and so is any relaxation at 180 minutes.", "Fixed settings of the denser bands in PET-MAD: up to 12 hops that still have no saddle, and may decide the easiest path or the barrier that was asked for, get such bands from two starts, and keep the lower. Those have 7 to 35 images between their ends, whatever number the run has set, and springs of 5 eV/Å². FIRE moves them whole for up to 250 steps, and only then do their top images climb, by BFGS. They are given up 220 minutes into the search, and in this potential the search's other two limits on time are 180 minutes longer than usual.", "Fixed settings of DFT's correction of a hop: it takes up to 10 quasi-Newton steps, which start from the potential's force constants and move no atom over 0.2 Å. They end once the next is predicted to change the energy by under 0.02 eV, or 0.06 after the last that is allowed, and that change is added. A saddle whose first forces reach 0.15 eV/Å (rms) is also tested by a step off it, if any step is left.", "The remaining notes are on the crystal's structure and ground state.", "The gap in r²SCAN+rVV10 is typically 20 to 30% too narrow, by our tests."], "caution": "Some of these results are doubtful; see the notes after them.", "values": {"barrier_eV": 1.55, "path_crosses_the_crystal": "in all three directions", "hops_calculated_in_DFT": [{"between": "two Se sites", "length_Å": 4.67, "direction": "along ⟨110⟩", "saddle_above_the_lowest_form_eV": 1.55}], "neighbours_of_the_moving_ion": {"at_the_limiting_saddle": "2 Ba at 2.93 Å, 4 more Ba at 3.84 to 3.91 Å and 4 Se at 4.16 Å", "nearest_other_atom_there": "Ba at 5.32 Å", "nearest_Ba_there_had_they_not_moved": "2.34 Å", "nearest_Ba_when_it_is_on_its_lattice_site": "6 at 3.30 Å"}, "size_correction_in_the_barrier_eV": -0.1, "by_the_learned_potential_alone": {"barrier_eV": 1.62, "energies_along_the_limiting_hop_without_size_correction_eV": [0.0, 0.21, 0.7, 1.23, 1.61, 1.72, 1.64, 1.28, 0.73, 0.22, 0.0], "limiting_hop_bows_by_Å": 0.0}}, "structure": {"cell": {"a": 6.609}, "sites": [["Ba", "4a", 0, 0, 0], ["Se", "4b", 0.5, 0.5, 0.5]], "relaxed_in": "r²SCAN+rVV10", "starting_structure": "a measured one from the Crystallography Open Database"}, "ground_state": {"method": "r²SCAN+rVV10", "program": "dft", "energy_above_hull_meV_per_atom": 0, "magnetic_order": "none"}, "notes_on_the_results": {"notes": ["The supercell has 54 atoms and repeats every 14.0 Å, with the crystal's lattice held. The vacancy is made by removing Se²⁻, against a uniform background charge, so no polaron goes with it.", "For the saddle, DFT's energy is that of a structure which the potential relaxed and DFT didn't, since DFT's forces on it were already small.", "On the potential's vacancy and saddle, r²SCAN+rVV10 found forces of 0.06 eV/Å (rms). Relaxing the vacancy in r²SCAN+rVV10 moved atoms by up to 0.08 Å. That took 1 step for the vacancy.", "Of 2 candidate hops, the potential has a finished band for 1. Those with no finished band include one of 6.61 Å along ⟨100⟩, whose roughly relaxed middle lies at 6.78 eV.", "In the supercell the potential has 1.72 eV for the saddle that limits its own easiest path, and on the same structures, with no atom moved, a second potential, PET-OMat, has 1.87 eV."]}, "run_times": {"this_property": ["The learned potential PET-MAD, relaxations and nudged elastic bands for a vacancy's hops, then single points of the smaller cell in PET-OMat (53 atoms, at least 1 path, minima and saddles relaxed again with 323 atoms): 62 s on 16 vCPUs (AMD EPYC).", "The learned potential PET-MAD, finite-difference Hessian to precondition DFT's steps, 2 runs (53 atoms): 39 to 40 s each on 4 vCPUs (AMD EPYC).", "r²SCAN+rVV10 single point, 3 runs (53 atoms, 1 k-point, charged cell): 52 to 60 s each on 4 vCPUs (Intel Xeon), summing to 2.9 min.", "Together these used 33 vCPU-minutes."]}}